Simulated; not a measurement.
{"formula": "MnFeO4", "space_group": "P2/c", "property": "magnetic moments under pressure", "method": {"name": "r²SCAN+U (U = 1.7 eV on Mn and 2.5 eV on Fe), from cells of slightly less and more volume with the shape and atoms relaxed, at 0 K", "program": "dft", "known_error": "In our tests of r²SCAN on three strongly magnetic metals, the net moment's fall with pressure was within 12% of the measured one in two of them, but three times too small in YFe₂, and in 29 crystals whose d ln m/d ln V was 1 or more, another meta-GGA found no magnetic order in half, and typically differed by a factor of two in the rest."}, "notes": ["The remaining notes are on the crystal's structure and ground state.", "r²SCAN+U can choose the wrong magnetic order, or give one to a crystal that really has none."], "caution": "The crystal's structure or ground state is in some doubt; see the notes after the results.", "structure": {"cell": {"a": 4.4, "b": 5.386, "c": 4.824, "beta": 91.2}, "sites": [["Mn", "2e", 0, 0.1471, 0.25], ["Fe", "2f", 0.5, 0.6581, 0.25], ["O", "4g", 0.2288, 0.1101, 0.9255], ["O", "4g", 0.2664, 0.382, 0.4199]], "relaxed_in": "r²SCAN+U (U = 1.7 eV on Mn and 2.5 eV on Fe)", "starting_structure": "a calculated one from the Alexandria database"}, "values": {"log_moment_slope_with_log_volume": 0.37, "hydrostatic_bulk_modulus_GPa": 202}, "ground_state": {"method": "r²SCAN+U", "program": "dft", "energy_above_hull_meV_per_atom": 125, "magnetic_order": "ferromagnetic"}, "notes_on_the_results": {"notes": ["With 2% less and more volume (steps of 0.02 in ln V), and the shape and atoms relaxed, in the same magnetic order, the pressure changes by +4.26 and −3.83 GPa, which is a bulk modulus of 202 GPa. Each 1% of volume changes a by 0.43%, b by 0.31% and c by 0.26%, and the angles too.", "The integral of the spin density's size, which is 1.26 μB per atom, changes by −0.72% when squeezed and by +0.75% when stretched, so d ln m/d ln V is 0.37. The net moment doesn't change.", "The remaining notes are on the crystal's structure and ground state.", "The crystal comes out as a metal with its U, which suits insulators: a U favours moments, and an order of charges or orbitals that would open a gap can be missed."]}, "run_times": {"this_property": ["r²SCAN+U relaxation in a fixed cell, 7 runs (12 atoms, 770 k-points, spin-polarised): from 27 s (2 steps) to 73 s (5 steps) on 16 vCPUs (AMD EPYC), summing to 5.9 min."]}}